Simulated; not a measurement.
{"formula": "Ag5TeSe2", "space_group": "I4/mmm", "property": "electric field gradients and quadrupole couplings", "method": {"name": "r²SCAN+rVV10", "program": "dft", "known_error": "In our tests on 74 crystals, 83 quadrupole couplings of various elements lay typically 10% from the measured ones, and within 25% four times in five, though small ones can be far off."}, "notes": ["The gradients are for atoms at rest. Vzz is the tensor's principal value of largest size. A site's number counts its element's sites in the structure's order.", "Spin–orbit coupling is left out, which can move the gradients at and beside Te. In our tests it moved some heavy elements' by next to nothing, and Bi's in Bi₂Se₃ by over half."], "caution": "Some of these results are doubtful; see the notes after them.", "structure": {"cell": {"a": 5.098, "c": 12.696}, "sites": [["Ag", "2a", 0, 0, 0], ["Ag", "8g", 0, 0.5, 0.1307], ["Te", "2b", 0, 0, 0.5], ["Se", "4e", 0, 0, 0.2036]], "relaxed_in": "r²SCAN+rVV10", "starting_structure": "a calculated one from the Alexandria database"}, "values": {"sites": {"Ag1": {"Vzz_1e21_V_per_m2": -12.5, "asymmetry": 0.0, "Vzz_axis": "along c (towards a neighbouring Se)"}, "Ag2": {"Vzz_1e21_V_per_m2": -5.52, "asymmetry": 0.24, "Vzz_axis": "at right angles to c"}, "Te": {"Vzz_1e21_V_per_m2": -5.57, "asymmetry": 0.0}, "Se": {"Vzz_1e21_V_per_m2": 5.67, "asymmetry": 0.0}}}, "ground_state": {"method": "r²SCAN+rVV10", "program": "dft", "energy_above_hull_meV_per_atom": 80, "magnetic_order": "none"}, "notes_on_the_results": {"notes": ["By Löwdin's projections, Ag1's d orbitals hold 9.85 electrons, and dxy + dx²−y² − (dxz + dyz)/2 − dz² is +0.08, with z along the axis of Vzz; Ag2's d orbitals hold 9.87 electrons, and dxy + dx²−y² − (dxz + dyz)/2 − dz² is +0.03, with z along the axis of Vzz. These counts move charge from anions to cations, so they compare only between sites with like neighbours, and to about 0.03 electron. A positive imbalance makes Vzz more positive, but uneven p orbitals, which aren't counted, often outweigh it.", "At Te and Se, a coarser mesh of k-points may change the gradient by up to a quarter, or by 0.04 × 10²¹ V/m² where it is small.", "The remaining notes are on the crystal's structure and ground state.", "The crystal's relaxation began in space group Fmmm with 8 atoms in the primitive cell, and ended within 0.03 Å of the higher symmetry of space group I4/mmm.", "The crystal's strongest bonds, judged by their lengths, formed layers before its relaxation, and now form a three-dimensional network."]}, "run_times": {"this_property": ["r²SCAN+rVV10 single point with electric field gradients, 2 runs (8 atoms): 15 s (1,125 k-points) and 30 s (3,087 k-points) on 16 vCPUs (Intel Xeon).", "r²SCAN+rVV10 single point (8 atoms, 512 k-points): 43 s on 4 vCPUs (Intel Xeon).", "Together these used 15 vCPU-minutes."]}}